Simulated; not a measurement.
{"material": "amorphous SiO₂/largely crystalline HfO₂ with an oxide layer of 75% Sc and 25% La", "family": "dipole layers between amorphous silica and largely crystalline hafnia", "design": {"dopant": "La", "codopant": "Sc", "share": 75}, "added_cations_1e14_per_cm2": {"La": 1.81, "Sc": 5.44}, "method": "Learned potentials made this structure. NEP89 quenched the two films, and PET-MAD relaxed them, and then, with every mass set to 25 u, melted the middle of the stack at 5000 K, held it at 3200 K for 4.5 ps, cooled it to 1400 K in 9 ps and then to 100 K, and relaxed it. r²SCAN at 500 eV (PAW, Γ point, dipole correction) then relaxed it for up to 12 steps, towards 0.12 eV/Å. Atoms tagged 0 stayed where the potentials put them, and those tagged 2 moved as one body. The undoped stacks' and crystalline oxides' values were calculated beforehand in the DFT code, with the same PAW files. A threshold shift is the vacuum step of a blank, which is the same stack with a layer of HfO₂, less this stack's.", "check_against_measurements": "This method missed its check: for six elements, differences between mean shifts were 0.32 V off, where 0.25 was allowed and predicting no change gives 0.44. That supports a large change's direction, and not its size. The other quantities are unchecked. Measured with Sc alone, in other stacks: −0.05 V for a whole film of its oxide, with fixed charge taken out (Adachi et al., ECS Transactions 11(4), 157, 2007).", "limits": "There is no silicon channel, gate metal or fixed charge, and the layer was put at the interface by hand. The potentials have no explicit long-range electrostatics. PET-MAD's energies favour large dipoles more than r²SCAN's do, so it probably exaggerates differences between layers. The slab's free faces can set its gap. The melt's height is fixed by an assumed volume for each oxide, which the added thickness mostly repeats.", "note": "This is one small glass. Its step scatters from glass to glass by 0.6 to 1.2 V, depending on the layer, so only the mean of many is a prediction. A state's shares are as the DFT code divides it among the atoms, and another division would give other shares.", "zero_of_the_shifts": "The blank only adds HfO₂ to HfO₂, which should shift nothing, yet its vacuum step lies 0.26 ± 0.05 V from that of the stack with no layer, for an unknown cause. So the zero of these shifts is unsure by about that much, and those from the blank were mostly more negative than the measured ones.", "threshold_shift_of_all_cells_V": {"mean": -0.344, "standard_error": 0.061, "cells": 128, "mean_from_the_stack_with_no_layer": -0.079}, "r2SCAN": {"vacuum_step_hafnia_less_silica_eV": -1.765, "slab_gap_eV": 3.647, "highest_filled_state_shares": {"O": 0.94, "Si": 0.02, "Hf": 0.0, "Sc": 0.01, "La": 0.02}, "lowest_empty_state_shares": {"O": 0.41, "Si": 0.0, "Hf": 0.58, "Sc": 0.01, "La": 0.0}, "threshold_shift_V": 0.14, "largest_force_left_eV_per_angstrom": 0.112, "dopants": {"La": {"effective_coordination_number": 5.38, "oxygen_bond_angstrom": 2.442, "share_of_its_oxygens_on_Si": 0.85, "share_of_its_oxygens_on_Hf": 0.46}, "Sc": {"effective_coordination_number": 5.03, "oxygen_bond_angstrom": 2.085, "share_of_its_oxygens_on_Si": 0.36, "share_of_its_oxygens_on_Hf": 0.75}}, "Si_O_Si_bridges": 39, "oxygens_on_one_Si": 18, "O_O_bonds": 0}, "structure_from_the_learned_potentials": {"cell_angstrom": [10.5, 10.5, 29.0], "elements": "O Si O O O O O O O O O O O Si Si Si O O Si Si O O O O Si Si O Si Si O Si O Si O O O O Si O Si Si O O O Si O O O O O Si O O O O O O O Si O Si O Si O O Si Si Si Si O O O O Hf O O O Hf O O O Hf O O Hf O O Hf Hf O O Hf O O O O Hf O O O O Hf Hf O Hf O Hf Hf O Hf O O O Hf O O Hf O O Hf O O O Hf Hf O Hf O O O O Hf Hf O O Hf O O O O O Hf O O O O Sc O La O O O Sc O O O Sc O Sc Sc La Sc O O", "tags": "10011000111011110011001000001110011011000111110101101001111000011100110012112122211122112221111112212122222121121222112122112111221221122111222111111111111111111111", "positions_angstrom": [[6.904, 6.182, 15.985], [8.002, 7.991, 6.145], [7.133, 3.147, 7.516], [7.818, 6.476, 9.575], [7.769, 8.37, 13.039], [8.863, 3.274, 5.608], [6.727, 7.056, 5.758], [1.797, 2.548, 8.595], [9.119, 3.512, 14.339], [6.038, 1.555, 12.444], [7.89, 3.379, 12.036], [3.029, 1.208, 6.681], [8.02, 5.647, 13.318], [5.402, 8.755, 16.478], [1.402, 1.691, 11.729], [9.841, 10.176, 14.866], [7.755, 9.486, 5.484], [6.931, 1.698, 5.259], [7.788, 4.064, 13.526], [3.344, 9.786, 12.33], [6.109, 5.636, 7.891], [7.339, 0.576, 7.62], [10.428, 4.073, 9.989], [2.779, 5.827, 8.497], [5.842, 5.8, 6.304], [6.678, 1.872, 8.386], [9.803, 2.257, 8.064], [6.895, 0.259, 6.061], [4.387, 8.885, 9.625], [9.439, 8.674, 15.472], [2.312, 4.352, 12.449], [10.271, 7.116, 8.276], [10.006, 3.238, 6.746], [2.311, 0.411, 11.832], [0.067, 9.673, 13.391], [5.298, 10.439, 6.063], [4.994, 5.786, 10.159], [7.289, 1.868, 11.505], [10.113, 4.796, 7.191], [2.876, 5.554, 6.897], [8.895, 7.682, 8.935], [6.997, 2.124, 9.922], [0.494, 1.901, 13.082], [4.414, 9.648, 11.076], [1.014, 8.253, 13.376], [1.49, 8.053, 14.933], [8.03, 8.326, 7.73], [2.639, 5.523, 11.319], [1.516, 6.285, 6.312], [4.036, 7.931, 16.132], [0.14, 3.257, 13.857], [4.183, 9.732, 8.229], [3.898, 10.111, 13.82], [0.881, 2.665, 6.096], [4.234, 6.1, 6.173], [9.319, 8.4, 10.272], [6.51, 2.135, 17.015], [3.238, 7.771, 9.909], [3.382, 6.156, 9.99], [3.01, 3.944, 6.704], [10.464, 6.344, 6.852], [6.355, 4.455, 5.489], [4.367, 0.51, 7.267], [8.526, 0.531, 14.647], [0.397, 1.528, 10.475], [6.176, 6.491, 9.259], [2.219, 2.569, 7.015], [7.271, 3.165, 5.903], [0.318, 2.668, 9.314], [5.781, 8.069, 9.326], [9.401, 7.14, 5.846], [5.075, 1.674, 8.169], [0.582, 7.499, 20.114], [9.222, 10.074, 23.313], [6.293, 0.425, 18.863], [0.532, 3.972, 20.274], [5.721, 8.611, 21.919], [7.919, 1.72, 18.363], [2.221, 0.834, 21.733], [2.222, 3.359, 21.921], [7.472, 0.868, 23.689], [8.023, 7.339, 14.69], [1.74, 9.383, 17.388], [4.765, 2.805, 19.362], [7.47, 7.492, 22.209], [3.97, 6.119, 23.68], [2.505, 1.796, 17.363], [4.535, 1.385, 17.923], [2.222, 10.076, 23.314], [3.973, 8.926, 23.74], [9.22, 0.828, 21.73], [5.605, 9.27, 19.729], [7.989, 4.19, 17.243], [4.007, 7.921, 20.105], [9.647, 6.091, 15.945], [7.468, 8.484, 20.168], [9.38, 9.02, 19.589], [3.972, 0.868, 23.684], [2.222, 8.609, 21.922], [1.545, 4.51, 17.485], [5.722, 6.085, 21.728], [2.234, 8.855, 19.316], [3.971, 2.244, 22.214], [9.221, 3.354, 21.924], [5.722, 4.828, 23.31], [7.468, 3.678, 23.739], [3.97, 7.495, 22.211], [1.536, 5.462, 19.444], [7.47, 8.926, 23.736], [2.77, 3.59, 15.982], [5.782, 5.3, 18.064], [0.473, 3.675, 23.739], [3.602, 5.275, 19.495], [5.722, 10.077, 23.313], [9.223, 8.605, 21.921], [0.469, 6.116, 23.689], [5.993, 4.09, 16.303], [7.415, 5.542, 19.785], [9.225, 6.078, 21.728], [7.857, 6.166, 17.872], [2.216, 6.083, 21.73], [3.972, 3.678, 23.739], [7.683, 2.78, 20.046], [10.072, 4.201, 16.832], [0.471, 7.489, 22.214], [9.842, 5.401, 18.516], [5.463, 4.59, 19.893], [8.99, 0.038, 18.382], [0.472, 8.925, 23.741], [7.471, 6.119, 23.681], [9.164, 7.816, 18.033], [2.221, 4.827, 23.312], [7.47, 2.241, 22.215], [3.791, 10.278, 19.118], [0.687, 10.114, 19.608], [0.472, 2.24, 22.213], [5.721, 3.36, 21.919], [0.811, 3.326, 15.323], [0.559, 0.306, 15.713], [5.762, 8.139, 17.973], [5.724, 0.834, 21.732], [9.222, 4.826, 23.313], [0.469, 0.866, 23.685], [4.481, 2.566, 16.009], [4.751, 10.285, 16.47], [8.359, 0.684, 11.606], [2.783, 9.53, 15.634], [2.087, 7.059, 18.111], [6.206, 0.774, 14.524], [9.84, 2.392, 17.755], [6.547, 3.625, 14.431], [6.604, 8.785, 15.428], [4.048, 6.483, 17.685], [2.957, 4.207, 13.905], [10.498, 7.222, 12.726], [2.366, 8.472, 12.509], [8.973, 9.407, 11.968], [2.383, 2.977, 11.593], [9.071, 4.412, 20.131], [0.722, 0.776, 17.718], [9.565, 5.669, 11.314], [0.293, 7.603, 16.66], [4.077, 5.06, 16.303], [0.655, 4.474, 12.856]]}, "structure_after_r2SCAN": {"cell_angstrom": [10.5, 10.5, 29.0], "elements": "O Si O O O O O O O O O O O Si Si Si O O Si Si O O O O Si Si O Si Si O Si O Si O O O O Si O Si Si O O O Si O O O O O Si O O O O O O O Si O Si O Si O O Si Si Si Si O O O O Hf O O O Hf O O O Hf O O Hf O O Hf Hf O O Hf O O O O Hf O O O O Hf Hf O Hf O Hf Hf O Hf O O O Hf O O Hf O O Hf O O O Hf Hf O Hf O O O O Hf Hf O O Hf O O O O O Hf O O O O Sc O La O O O Sc O O O Sc O Sc Sc La Sc O O", "tags": "10011000111011110011001000001110011011000111110101101001111000011100110012112122211122112221111112212122222121121222112122112111221221122111222111111111111111111111", "positions_angstrom": [[7.251, 6.23, 15.821], [8.002, 7.991, 6.145], [7.133, 3.147, 7.516], [7.864, 6.475, 9.583], [8.1, 8.356, 12.872], [8.863, 3.274, 5.608], [6.727, 7.056, 5.758], [1.797, 2.548, 8.595], [9.366, 3.487, 14.26], [6.162, 1.662, 12.394], [8.114, 3.397, 11.935], [3.029, 1.208, 6.681], [8.358, 5.656, 13.194], [5.763, 8.776, 16.275], [1.578, 1.67, 11.596], [10.156, 10.202, 14.713], [7.755, 9.486, 5.484], [6.931, 1.698, 5.259], [8.075, 4.088, 13.407], [3.569, 9.842, 12.221], [6.109, 5.636, 7.891], [7.339, 0.576, 7.62], [10.495, 4.033, 9.984], [2.779, 5.827, 8.497], [5.842, 5.8, 6.304], [6.678, 1.872, 8.386], [9.803, 2.257, 8.064], [6.895, 0.259, 6.061], [4.487, 8.881, 9.579], [9.779, 8.703, 15.32], [2.481, 4.326, 12.33], [10.271, 7.116, 8.276], [10.006, 3.238, 6.746], [2.524, 0.413, 11.636], [0.366, 9.687, 13.238], [5.298, 10.439, 6.063], [5.056, 5.797, 10.16], [7.4, 1.943, 11.438], [10.113, 4.796, 7.191], [2.876, 5.554, 6.897], [8.895, 7.682, 8.935], [7.011, 2.189, 9.892], [0.727, 1.854, 12.986], [4.654, 9.655, 11.004], [1.308, 8.275, 13.256], [1.826, 8.106, 14.799], [8.03, 8.326, 7.73], [2.703, 5.55, 11.254], [1.516, 6.285, 6.312], [4.394, 7.962, 15.937], [0.376, 3.204, 13.76], [4.183, 9.732, 8.229], [4.104, 10.212, 13.703], [0.881, 2.665, 6.096], [4.234, 6.1, 6.173], [9.395, 8.432, 10.224], [6.873, 2.148, 16.781], [3.33, 7.787, 9.869], [3.458, 6.175, 9.947], [3.01, 3.944, 6.704], [10.464, 6.344, 6.852], [6.355, 4.455, 5.489], [4.367, 0.51, 7.267], [8.84, 0.544, 14.452], [0.474, 1.463, 10.432], [6.232, 6.484, 9.25], [2.219, 2.569, 7.015], [7.271, 3.165, 5.903], [0.331, 2.632, 9.304], [5.853, 8.059, 9.244], [9.401, 7.14, 5.846], [5.075, 1.674, 8.169], [0.963, 7.518, 19.875], [9.622, 10.08, 23.061], [6.669, 0.42, 18.634], [0.931, 3.956, 20.041], [6.121, 8.617, 21.667], [8.27, 1.696, 18.132], [2.622, 0.84, 21.481], [2.622, 3.365, 21.669], [7.872, 0.874, 23.436], [8.376, 7.369, 14.523], [2.082, 9.425, 17.221], [5.138, 2.82, 19.171], [7.871, 7.498, 21.957], [4.37, 6.125, 23.428], [2.85, 1.786, 17.199], [4.871, 1.406, 17.74], [2.622, 10.082, 23.062], [4.373, 8.932, 23.488], [9.62, 0.834, 21.478], [5.991, 9.277, 19.507], [8.326, 4.23, 17.057], [4.397, 7.915, 19.856], [9.994, 6.114, 15.756], [7.857, 8.456, 19.927], [9.768, 9.025, 19.373], [4.372, 0.874, 23.432], [2.622, 8.615, 21.67], [1.884, 4.53, 17.264], [6.122, 6.091, 21.476], [2.613, 8.884, 19.117], [4.372, 2.25, 21.961], [9.622, 3.36, 21.672], [6.122, 4.834, 23.057], [7.869, 3.684, 23.487], [4.37, 7.501, 21.959], [1.89, 5.468, 19.193], [7.871, 8.932, 23.484], [3.094, 3.595, 15.791], [6.135, 5.362, 17.877], [0.873, 3.681, 23.487], [3.954, 5.281, 19.27], [6.123, 10.083, 23.061], [9.623, 8.611, 21.669], [0.869, 6.122, 23.437], [6.324, 4.129, 16.148], [7.801, 5.498, 19.588], [9.625, 6.084, 21.476], [8.211, 6.209, 17.699], [2.616, 6.089, 21.478], [4.372, 3.684, 23.487], [8.07, 2.726, 19.819], [10.384, 4.217, 16.626], [0.871, 7.495, 21.962], [10.212, 5.429, 18.308], [5.819, 4.623, 19.684], [9.384, 0.038, 18.162], [0.872, 8.931, 23.488], [7.871, 6.125, 23.428], [9.545, 7.832, 17.832], [2.621, 4.833, 23.06], [7.87, 2.247, 21.962], [4.175, 10.29, 18.931], [1.067, 10.136, 19.437], [0.872, 2.246, 21.961], [6.122, 3.366, 21.666], [1.11, 3.269, 15.19], [0.859, 0.349, 15.558], [6.158, 8.164, 17.753], [6.124, 0.84, 21.48], [9.622, 4.832, 23.061], [0.87, 0.872, 23.432], [4.809, 2.575, 15.847], [5.097, 10.298, 16.306], [8.443, 0.743, 11.484], [3.127, 9.578, 15.489], [2.453, 7.078, 17.881], [6.487, 0.866, 14.431], [10.181, 2.437, 17.619], [6.806, 3.703, 14.281], [6.952, 8.841, 15.222], [4.402, 6.511, 17.47], [3.213, 4.161, 13.742], [10.812, 7.192, 12.683], [2.648, 8.496, 12.385], [9.203, 9.537, 11.862], [2.522, 2.977, 11.43], [9.462, 4.35, 19.854], [1.05, 0.798, 17.56], [9.802, 5.749, 11.217], [0.658, 7.597, 16.475], [4.408, 5.065, 16.118], [0.852, 4.436, 12.782]]}, "run_times": ["melt and quench of 2 cells with the learned potential PET-MAD, 64 runs (164 atoms): 1,986 to 5,424 s each on 4 vCPUs (AMD EPYC, Intel Xeon).", "r²SCAN relaxation, 128 runs (164 atoms): 110 to 802 s each on 16 vCPUs (AMD EPYC, Intel Xeon).", "HSE06 single point, 4 runs (164 atoms): 373 to 626 s each on 16 vCPUs (AMD EPYC, Intel Xeon)."]}